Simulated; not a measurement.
{"formula": "VFe2Ir", "space_group": "P4/mmm", "property": "Bader charges", "method": {"name": "r²SCAN, with Bader's analysis of the density", "program": "our DFT code", "known_error": "In our tests on over 100 crystals, our DFT code's and VASP's mean charges of an element differed by 0.01 e in the median, and by about 0.3 e at most, in perchlorates, where our DFT code's match a calculation with all the electrons."}, "notes": ["A Bader charge is not an oxidation state: in a salt it's usually smaller, and in an alloy it also counts how the atoms share the space.", "Our own script averages the atoms' charges, and gives any maximum of the density on a bond between two like atoms of a non-metal or metalloid to those atoms.", "Electrons between the atoms, as in an electride, count as an atom's unless the density has a maximum there.", "The values leave out spin–orbit coupling.", "The remaining notes are on the crystal's structure and ground state.", "r²SCAN puts the magnetic metals Cr, Fe and Co too low in energy beside many of their compounds, so one that has been made can seem unstable, most of all where that element is among its competing phases.", "r²SCAN can give a metal moments that are too large, or that the real one lacks, and can choose the wrong order."], "values": {"mean_charges_e": {"V": 1.09, "Fe": 0.16, "Ir": -1.42}, "mean_basin_volumes_Å3": {"V": 9.5, "Fe": 11.3, "Ir": 19.1}}, "structure": {"cell": {"a": 3.707, "c": 3.738}, "sites": [["V", "1a", 0, 0, 0], ["Fe", "2e", 0, 0.5, 0.5], ["Ir", "1c", 0.5, 0.5, 0]], "relaxed_in": "r²SCAN", "starting_structure": "a calculated one from the Alexandria database"}, "ground_state": {"method": "r²SCAN", "program": "our DFT code", "energy_above_hull_meV_per_atom": 76, "magnetic_order": "ferrimagnetic"}, "run_times": {"this_property": ["Our DFT code, r²SCAN single point with Bader charges (4 atoms, 3,888 k-points, spin-polarised): 73 s on 4 vCPUs (AMD EPYC)."]}}